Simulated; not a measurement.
{"material": "amorphous Si₆₂B₁₇Y₁₁Al₁₀ oxynitride with 20% N", "nominal_atomic_percent": {"Al": 3.78, "B": 6.43, "N": 12.44, "O": 49.76, "Si": 23.44, "Y": 4.16}, "how_its_cells_were_made": "The learned potential PET-MAD-S 1.6 cooled 6 melts of about 100 atoms (starting temperature 4000 to 4300 K) at 110 to 120 K/ps, with its pressure corrected to DFT's, to 45% of their starting temperature, and then to 300 K in a few ps. VASP, in r²SCAN+rVV10 without spin, then relaxed each glass's atoms and volume at 0 K. Springs kept the hot anions from pairing. So fast a quench leaves more disorder than a real glass has, and the composition may really crystallise or unmix.", "cell": "Number 5 of 6. One cell's values scatter about the glass's.", "atoms_in_the_cell": {"Al": 4, "B": 6, "N": 12, "O": 49, "Si": 23, "Y": 4}, "structure": {"method": "A learned potential's quench, last relaxed in r²SCAN+rVV10 by our DFT code.", "cubic_cell_side_angstrom": 10.758, "positions_angstrom": {"Al": [[10.33, 0.32, 0.02], [7.38, 0.85, 6.9], [3.81, 2.58, 3.35], [0.0, 3.77, 4.12]], "B": [[2.14, 0.44, 4.34], [3.55, 0.73, 9.86], [3.77, 9.06, 8.66], [2.85, 6.92, 8.86], [9.78, 4.28, 8.65], [5.57, 10.69, 0.63]], "N": [[8.91, 5.43, 8.76], [1.12, 10.2, 4.17], [6.83, 10.55, 0.01], [2.38, 3.36, 1.82], [6.08, 5.85, 9.56], [0.82, 5.31, 3.36], [2.44, 1.33, 3.25], [3.03, 5.75, 1.59], [4.36, 3.83, 10.53], [5.26, 2.82, 2.17], [7.43, 7.73, 10.33], [6.45, 4.23, 4.27]], "O": [[5.14, 10.03, 1.69], [4.7, 2.04, 4.83], [3.75, 10.4, 9.14], [0.62, 0.01, 1.58], [7.69, 4.24, 1.81], [10.6, 0.41, 9.04], [2.62, 1.66, 9.88], [3.54, 5.95, 9.53], [1.0, 3.28, 5.45], [9.12, 3.88, 4.5], [10.06, 4.03, 7.32], [4.37, 6.87, 5.91], [8.91, 1.46, 0.19], [10.29, 1.45, 6.66], [7.45, 1.42, 8.54], [1.83, 7.98, 5.45], [3.66, 8.94, 7.17], [9.89, 5.89, 1.27], [7.54, 2.1, 5.74], [9.42, 9.58, 0.07], [9.49, 6.41, 6.04], [4.49, 7.72, 3.07], [2.75, 9.38, 2.24], [9.28, 6.75, 3.5], [7.49, 4.61, 6.51], [7.41, 7.82, 5.01], [4.73, 4.17, 7.77], [5.74, 0.06, 6.4], [7.7, 8.71, 1.94], [3.39, 4.3, 4.02], [2.36, 6.64, 7.61], [10.26, 3.48, 9.63], [2.85, 8.2, 9.34], [2.91, 0.39, 5.53], [0.64, 1.99, 0.38], [0.53, 8.04, 2.39], [1.74, 4.2, 10.17], [9.99, 8.7, 4.97], [4.73, 10.0, 4.22], [7.49, 7.0, 7.61], [5.22, 8.47, 8.84], [0.5, 9.78, 6.93], [8.62, 10.34, 7.12], [5.69, 5.64, 2.14], [4.83, 7.58, 0.6], [6.68, 2.57, 10.63], [10.74, 2.61, 2.72], [1.4, 2.7, 8.04], [4.65, 1.01, 0.13]], "Si": [[1.26, 2.7, 9.67], [4.43, 6.64, 1.86], [8.5, 5.72, 7.07], [8.96, 7.49, 4.93], [4.25, 9.32, 2.83], [7.71, 3.59, 5.19], [4.75, 4.84, 9.2], [7.65, 6.45, 9.2], [7.52, 1.27, 10.11], [5.22, 2.63, 0.52], [1.33, 1.9, 2.03], [4.54, 0.51, 5.32], [10.14, 0.07, 7.52], [0.69, 9.18, 5.45], [2.33, 4.79, 2.86], [3.01, 7.6, 6.47], [6.29, 4.09, 2.64], [7.93, 9.22, 0.44], [5.7, 7.47, 10.04], [1.16, 9.55, 2.57], [0.36, 2.82, 6.83], [2.91, 4.36, 0.51], [10.67, 6.52, 2.57]], "Y": [[4.81, 4.61, 5.71], [9.56, 3.52, 1.0], [7.77, 6.61, 1.87], [5.99, 8.45, 6.5]]}}, "density": {"method": "The volume that VASP's r²SCAN+rVV10 gave after the learned potential's quench.", "known_error": "It was 4% from the measured density (root mean square) in 45 oxide glasses and dense films.", "g_per_cm3": 2.84}, "thermal_conductivity": {"method": "Calculated by the harmonic theory of Allen and Feldman, in r²SCAN+rVV10 without spin, by our plane-wave PAW DFT code. That relaxed the cell's atoms again at its volume, to 0.003 eV/Å, and found its force constants by perturbation theory, at 500 eV and Γ. They were interpolated to 4×4×4 wavevectors, with the long-ranged forces of the Born charges. A mode's diffusivity sums its couplings to the others by the heat flux, and we gave that sum's delta function a Gaussian's standard deviation of 1.6 meV, which is four spacings of the lower half of the modes. The modes have Bose–Einstein statistics, and the structure is frozen at every temperature. Anharmonicity, the long free paths of sound waves, any electrons' heat and a film's interfaces are left out.", "known_error": "It usually reads low, and it failed its check on films. For about 55 bulk oxide glasses at room temperature, it gave a median 0.8 of the measured value, and 0.65 to 1.1 for eight in ten. About a quarter of those were measured as diffusivities, which we multiplied by our own heat capacities. For 19 oxide and nitride films the median was 0.8 too, but that range was 0.5 to 1.6, and it predicted the changes between one laboratory's films no better than assuming none. In–Zn and In–Ga–Zn oxides read 0.45 to 0.75, and no oxide of Hf or Zr could be checked. Other temperatures are nearly unchecked, and the cold values can be much lower still, as Si₃N₄'s was at 100 K.", "at_300_k_w_per_m_k": 0.89, "along_x_y_and_z_at_300_k_w_per_m_k": [0.867, 0.909, 0.893], "by_temperature_w_per_m_k": {"100 K": 0.399, "150 K": 0.581, "200 K": 0.715, "250 K": 0.814, "300 K": 0.89, "400 K": 0.993, "500 K": 1.06, "600 K": 1.1}}, "dielectric_response": {"method": "Perturbation theory in r²SCAN+rVV10 by our DFT code, on a shifted 2×2×2 mesh, with the ions' part from the harmonic modes at Γ. One soft mode can dominate that part in a cell.", "known_error": "These weren't themselves checked against measurements. In 356 oxide cells both constants were a median 2% above those of a method in VASP, whose static constant erred by about 25% against measured oxides. That one was 1.6 to 1.8 times too high for five of nine films with much La or Zr, and only 0.4 to 0.6 of the four highest measured constants, those of Nb₂O₅, SrTa₂O₆, LaLuO₃ and a bismuth borate.", "electronic_dielectric_constant": 2.76, "static_dielectric_constant": 7.39, "mean_born_charges_e": {"Al": 2.77, "B": 2.28, "N": -2.1, "O": -1.8, "Si": 3.23, "Y": 3.62}}, "run_times": ["r²SCAN+rVV10 relaxation, perturbation theory with a field and Allen–Feldman sums in our DFT code (98 atoms): 411 s on 16 vCPUs (AMD EPYC)."]}